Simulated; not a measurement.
{"formula": "Cs2RbMgF6", "space_group": "Fm-3m", "property": "relaxed structure and formation energy", "method": {"name": "r²SCAN", "program": "dft", "known_error": "On oxides and halides in our tests, it missed measured formation enthalpies by 0.07 eV per atom and volumes by 1% on average. Its competing phases and elements may have used any of our builds. Put on one zero, their energies agreed within 0.13 meV per atom in nine of ten, but about one magnetic run in fifty ended in another state."}, "notes": ["A learned potential took the relaxation's first steps, and DFT finished it. No distortion of lower symmetry was looked for, except any that an order of spins or orbitals brings, so the crystal may be unstable against one.", "The hull is built from a list of measured and predicted phases of these elements, in the same method. Most of those were relaxed by a learned potential and then loosely by DFT, which in a few left the potential's cell as it was.", "The formation energy is relative to bcc Cs, bcc Rb, hcp Mg and F₂ molecules.", "Our list of phases has no other structure of this formula, so none was compared.", "Its gap is called direct or indirect in the zone of the magnetic cell, which is twice as large as the crystal's primitive cell and folds its bands.", "By the formula's charges, its anions' p bands have holes, which r²SCAN tends to spread too far. A real crystal would probably trap those, on single anions or between two, and so have a wider gap.", "r²SCAN can choose the wrong magnetic order, or give one to a crystal that really has none."], "caution": "Some of these results are doubtful; see the notes after them.", "values": {"formation_energy_eV_per_atom": -2.897, "energy_above_hull_meV_per_atom": 67, "cohesive_energy_eV_per_atom": 3.81, "band_gap_eV": 0.09, "gap_is_direct": false, "least_direct_gap_eV": 0.13, "density_g_per_cm3": 4.07, "volume_Å3_per_atom": 19.95, "magnetic_order": "antiferromagnetic", "kind_of_order_is_decided_in_this_method": false, "net_moment_μB_per_formula_unit": 0.0, "dimensions_of_bonding": 3, "is_polar": false, "nearest_neighbours_Å": {"Mg–F": 1.97, "Rb–F": 2.67, "Cs–F": 3.3}, "neighbours": {"Cs": "12 F at 3.30 Å [distorted CsF₁₂ cuboctahedron]", "Rb": "6 F at 2.67 Å [RbF₆ octahedron]", "Mg": "6 F at 1.97 Å [MgF₆ octahedron]", "F": "1 Mg at 1.97 Å, 1 Rb at 2.67 Å and 4 Cs at 3.30 Å"}, "lowest_mixture_of_other_formulas": [{"formula": "Rb2MgF4", "space_group": "I4/mmm", "share_of_atoms": 0.35, "formation_energy_eV_per_atom": -3.368, "structure_is_from": "the Materials Project"}, {"formula": "Cs7Mg4F15", "space_group": "P2_1/c", "share_of_atoms": 0.325, "formation_energy_eV_per_atom": -3.38, "structure_is_by_analogy": true}, {"formula": "CsF2", "space_group": "I4/mmm", "share_of_atoms": 0.3, "formation_energy_eV_per_atom": -2.049, "structure_is_from": "Alexandria"}, {"formula": "CsF", "space_group": "Fm-3m", "share_of_atoms": 0.025, "formation_energy_eV_per_atom": -2.856, "structure_is_from": "the Materials Project"}], "energy_above_that_mixture_meV_per_atom": 67}, "structure": {"cell": {"a": 9.276}, "sites": [["Cs", "8c", 0.25, 0.25, 0.25], ["Rb", "4a", 0, 0, 0], ["Mg", "4b", 0.5, 0.5, 0.5], ["F", "24e", 0.2879, 0, 0]], "relaxed_in": "r²SCAN", "before_relaxation": {"source": "a calculated one from the Alexandria database", "space_group": "Fm-3m", "cell": {"a": 9.435}, "sites": [["Cs", "8c", 0.25, 0.25, 0.25], ["Rb", "4a", 0, 0, 0], ["Mg", "4b", 0.5, 0.5, 0.5], ["F", "24e", 0.2877, 0, 0]]}}, "notes_on_the_results": {"notes": ["The magnetic order is undecided, since the lowest states are too close to rank with confidence.", "In its magnetic order, a distortion strains the crystal by up to 0.7%, which is averaged out in the structure that is given."]}, "run_times": {"relaxation_and_ground_state": ["The learned potential PET-MAD, first guess at the structure, which DFT may not use (10 atoms): 9 s on 4 vCPUs (Intel Xeon).", "r²SCAN single point, 16 runs: from 5 s (10 atoms, 5×5×5 k-mesh, light settings) to 27 s (10 atoms, 5×5×5 k-mesh, spin-polarised, light settings) on 4 vCPUs (Intel Xeon), summing to 3.7 min.", "r²SCAN single point, 2 runs (20 atoms, spin-polarised): 17 s (64 k-points, light settings) and 17 s (256 k-points) on 16 vCPUs (Intel Xeon).", "r²SCAN relaxation, 2 runs (spin-polarised, 5 steps): 7 s (10 atoms, 6×6×6 k-mesh) and 31 s (20 atoms, 256 k-points) on 16 vCPUs (Intel Xeon).", "r²SCAN single point with band energies, 2 runs (20 atoms, 256 k-points, spin-polarised): 13 s (bands at 26 k-points) and 35 s (bands at 69 k-points) on 16 vCPUs.", "Together these used 48 vCPU-minutes."]}}